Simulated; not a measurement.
{"formula": "ZnTe", "space_group": "R-3m", "property": "one free layer's structure and bands, and the energy to peel it off the crystal", "method": {"name": "r²SCAN+rVV10, with HSE06 for the gap that is marked so", "program": "dft", "known_error": "In our tests its exfoliation energies lay within the wide scatter of measurements for three crystals and 35% under the one measurement for a fourth, the gaps of 11 monolayers were on average a fifth narrower than tunnelling spectra give on a substrate (which itself narrows them), and the ionisation energies of three dichalcogenides were within 0.15 eV of the usual values on a substrate, so that with the narrow gaps their affinities came out 0.4 to 0.6 eV too large, while wide-gap BN's ionisation energy was 1.5 eV too small. Those tests were all without HSE06."}, "notes": ["The layer's other figures leave out spin–orbit coupling.", "The shortest contact between the crystal's layers is Te–Te.", "The layer was relaxed with about 14 Å of vacuum between its images, keeping its symmetry, and wasn't tested for distortions or unstable vibrations. Its cell is converged to about 0.3% by its stress, with any steps made between relaxations in fixed cells.", "The space group and the ground state are the bulk crystal's, as are the sizes of the errors in the later notes, though their warnings about the method hold for the layer too.", "The remaining notes are on the crystal's structure and ground state.", "The gap in r²SCAN+rVV10 is typically 20 to 30% too narrow, by our tests.", "With spin–orbit coupling a gap in r²SCAN+rVV10 is usually too narrow, so it needn't be nearer the real one than the gap without."], "caution": "Some of these results are doubtful; see the notes after them.", "structure": {"free_layer": {"layer_group_in_its_standard_setting": "p-3m1", "cell": {"a": 4.27, "b": 4.27, "gamma": 120.0}, "columns": ["element", "x", "y", "height_Å"], "atoms": [["Zn", 0.6667, 0.3333, -0.915], ["Zn", 0.3333, 0.6667, 0.915], ["Te", 0.3333, 0.6667, -1.866], ["Te", 0.6667, 0.3333, 1.866]], "relaxed_in": "r²SCAN+rVV10"}, "bulk_crystal": {"cell": {"a": 4.277, "c": 21.148}, "sites": [["Zn", "6c", 0, 0, 0.1233], ["Te", "6c", 0, 0, 0.2548]], "relaxed_in": "r²SCAN+rVV10", "starting_structure": "a calculated one from the Alexandria database"}}, "values": {"exfoliation_energy_meV_per_Å2": 15.8, "exfoliation_energy_meV_per_atom": 63, "layer_band_gap_eV": 1.41, "layer_gap_is_direct": true, "layer_valence_top_at": "Γ", "layer_conduction_bottom_at": "Γ", "layer_band_gap_hse06_eV": 1.93, "layer_band_gap_with_spin_orbit_eV": 1.13, "layer_ionisation_energy_eV": 5.28, "layer_electron_affinity_eV": 3.87, "layer_magnetic_order": "none", "layer_thickness_between_outermost_nuclei_Å": 3.73, "layer_strain_when_freed_percent": -0.2, "layer_spacing_in_the_crystal_Å": 7.05, "shortest_contact_between_layers_Å": 4.14}, "ground_state": {"method": "r²SCAN+rVV10", "program": "dft", "energy_above_hull_meV_per_atom": 105, "magnetic_order": "none"}, "notes_on_the_results": {"notes": ["Where the edges lie is less sure than the gap, since other valleys may come close.", "In HSE06, by the DFT code, at the same positions and without spin–orbit coupling, the layer's gap is 1.93 eV, direct or nearly so. The crystal's gap in HSE06 is 1.75 eV.", "In the DFT code's r²SCAN+rVV10, the layer's gap is 1.13 eV with spin–orbit coupling and 1.41 eV without.", "The remaining notes are on the crystal's structure and ground state.", "The crystal lies 105 meV per atom above another structure of this formula, a measured one (COD 1540181) in space group F-43m."]}, "run_times": {"this_property": ["r²SCAN+rVV10 single point, 8 runs (4 atoms): from 5 s to 9 s (both of those: 144 k-points) on 4 vCPUs (AMD EPYC), summing to 53 s.", "r²SCAN+rVV10 relaxation in a fixed cell, 3 runs (4 atoms, 36 k-points, cell with vacuum): from 7 s (2 steps) to 8 s (4 steps) on 4 vCPUs (AMD EPYC), summing to 23 s.", "r²SCAN+rVV10 single point with band energies, 4 runs (4 atoms, 36 k-points, cell with vacuum): from 7 s (bands at 8 k-points) to 13 s (bands at 50 k-points) on 4 vCPUs (AMD EPYC), summing to 39 s.", "HSE06 single point (4 atoms, 98 k-points, cell with vacuum): 14 s on 16 vCPUs (AMD EPYC).", "HSE06 single point with band energies (4 atoms, 196 k-points, bands at 2 k-points): 19 s on 16 vCPUs (Intel Xeon).", "r²SCAN+rVV10+SOC single point with band energies (4 atoms, 36 k-points, bands at 8 k-points, cell with vacuum): 15 s on 4 vCPUs (AMD EPYC).", "r²SCAN+rVV10+SOC single point with band energies (4 atoms, 36 k-points, with a search for the band edges over many further k-points, cell with vacuum): 8 s on 16 vCPUs (AMD EPYC).", "Together these used 20 vCPU-minutes."]}}